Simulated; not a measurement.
{"step": "HCOOH* → CHOH* + O*", "covered_by": "I*, 6 in the cell, or 5.4 a nm²", "face": "Mo(321)", "about": "Part of a network of reactions for the thermal atomic layer deposition of Mo on itself. The slab was cut from the crystal at rev-vdW-DF2's lattice (a = 3.149 Å), and is 8.2 Å thick, with its lowest 45% of atoms held. It has narrow (110) terraces, between close-packed steps. In rev-vdW-DF2's tests of this slab with Cl, CO and an adatom, a finer k-mesh than the energies' moved an energy of adsorption by up to 0.02 eV (0.9%), a wider cell (where the site was the same) by 0.010 eV (0.5%), and more held layers by 0.007 eV (0.4%), where the percentages are of those energies' mean size.", "method": "Plane-wave PAW DFT in our DFT code. rev-vdW-DF2 made the structures and vibrations, from starts that learned potentials proposed, and r²SCAN+rVV10, optB88-vdW and RPBE are single points on those structures. optB88-vdW is close kin to rev-vdW-DF2, so their agreement shows little. RPBE has no dispersion, so it binds large fragments too weakly, to the slab and to each other. A star marks what is adsorbed. Energies are electronic, with no zero-point energy unless they say so. PET-MAD ran with D3 dispersion. The slab is Mo66, with its lowest 30 atoms held, in a cell of 1.11 nm² by 25 Å, with a dipole correction. Its k-mesh is 2×2 shifted for structures and 3×3 for energies, which are extrapolated from a Gaussian smearing of 0.2 eV. Each energy had a search for lower electronic states. rev-vdW-DF2's also tested for a magnet, and the other methods have spin only where it found one. In a bond or a structure the slab's atoms are marked (s) and the layer's (l), and z is from the slab's highest atom under the layer alone. Atoms count as bonded within 1.22 times the sum of their covalent radii plus 0.1 Å, and hollows of different stacking aren't told apart. Wavenumbers are with the slab held still, so by the reduced mass the stretch of a bond to one of its atoms is too low, by up to about half where that atom is much the lighter. The layer is held still too, so the stretch of a heavy atom's bond to one of its light atoms can be several times too low. The layer's copies are spectators, and whatever the equation names is added to them. Every structure has that same count, which stay whole on the slab but are arranged anew, and its energy is taken against the layer alone, as its own search arranged it, which needn't be the lowest way. What is added can squeeze the spectators into the rest of a small cell, which can cost more than on a wide face at this coverage. Only a metal atom that is added, bare or in a complex, may bond to spectators, and not if one of its ligands is their like. Any other bond to one counts as another species, and so as another step. Whether such a layer would form, or last at a process's temperature, isn't tested here. Each reactant and product is at its lowest found, in a cell of its own with the whole layer.", "the_layer_alone_in_rev-vdW-DF2": {"copies_by_their_bonds": {"I to 3 Mo": 3, "I to 2 Mo": 3}}, "search": "The learned potential PET-MAD began 18 scans and 40 guesses with the bonds half made, tried tops in 64 further arrangements of the spectators, and refined the lowest. DFT tried 3 of its lowest paths, and a lower one may exist. Moves between sites, of the spectators too, are taken to be faster than the step.", "known_errors": ["Against 15 barriers of small molecules on Ru, Rh, Ir and NiAl, derived from measurements (three are those of functionals that match molecular beams, one of them RPBE), the mean absolute error was 0.41 eV (46% of the mean size) in rev-vdW-DF2, 0.50 (55%) in r²SCAN+rVV10, 0.35 (39%) in optB88-vdW and 0.16 (18%) in RPBE. On average rev-vdW-DF2 put the 7 from the gas 0.56 eV (77%) too low, the 5 splittings on the surface 0.29 eV (31%) too low and the 3 recombinations 0.28 eV (22%) too high. In rev-vdW-DF2, 29 differences between them of over 0.2 eV (0.87 on average) were 58% off, and 86% had the right sign. So rev-vdW-DF2 missed our pass mark (0.2 eV and 25%, with differences under 50% off and 85% right in sign). RPBE met it. Trends between faces are barely tested. No measured case had a halogen, a precursor or a large ligand, or was on Mo or a silicide.", "That check is of clean faces. Among spectators only two values were checked, water's binding among O on Ru and CO's barrier to burning among O on Rh (with 0.44 of a layer, against the measured 0.5), and the mean absolute error was 0.18 eV (20% of the mean size) in rev-vdW-DF2, 0.33 (37%) in r²SCAN+rVV10, 0.18 (21%) in optB88-vdW and 0.27 (30%) in RPBE. These are too few for a pass.", "A lower arrangement may exist. A fragment that is no step's reactant has seldom had such a start.", "Of 161 random states and tops on covered faces, a search twice as long from another seed found one lower by over 0.1 eV for 29 (18%), by 1.12 eV at most, and only a higher one for 25. It found one for 1 of the 2 that had none.", "In 14 random cases with no spin in the narrower cells, VASP's r²SCAN+rVV10 gave the saddles' heights over their two ends within 0.008 eV of this program's on average (1.0% of their mean size), and 0.04 eV at worst."], "outcome": "The top is a saddle that was converged on DFT's forces, with a negative curvature along its mode. DFT relaxations from its two sides gave the structures before and after it. Those could stop at 0.05 eV/Å, so either may be a shelf and no true minimum.", "top_above_the_reactants_eV": {"covered": {"rev-vdW-DF2": 0.2, "r²SCAN+rVV10": 0.28, "optB88-vdW": 0.17, "RPBE": 0.25, "range": "0.11 eV, 49% of their mean size (0.11 eV without RPBE)"}, "clean": {"rev-vdW-DF2": 0.4, "r²SCAN+rVV10": 0.44, "optB88-vdW": 0.39, "RPBE": 0.89}}, "top_above_the_free_molecule_eV": {"covered": {"rev-vdW-DF2": -0.32, "r²SCAN+rVV10": -0.53, "optB88-vdW": -0.33, "RPBE": 1.01, "range": "1.54 eV, 281% of their mean size (0.21 eV without RPBE)", "signs": "differ, but only by RPBE's"}, "clean": {"rev-vdW-DF2": -1.36, "r²SCAN+rVV10": -1.6, "optB88-vdW": -1.37, "RPBE": -0.18}}, "top_above_the_products_eV": {"covered": {"rev-vdW-DF2": 1.17, "r²SCAN+rVV10": 1.29, "optB88-vdW": 1.14, "RPBE": 1.07, "range": "0.22 eV, 19% of their mean size (0.15 eV without RPBE)"}, "clean": {"rev-vdW-DF2": 1.51, "r²SCAN+rVV10": 1.57, "optB88-vdW": 1.49, "RPBE": 1.65}}, "reaction_energy_eV": {"covered": {"rev-vdW-DF2": -0.96, "r²SCAN+rVV10": -1.01, "optB88-vdW": -0.97, "RPBE": -0.82, "range": "0.19 eV, 20% of their mean size (0.05 eV without RPBE)", "signs": "agree"}, "clean": {"rev-vdW-DF2": -1.11, "r²SCAN+rVV10": -1.12, "optB88-vdW": -1.1, "RPBE": -0.76}}, "rise_of_the_top_from_the_clean_face_eV": {"rev-vdW-DF2": 1.05, "r²SCAN+rVV10": 1.08, "optB88-vdW": 1.04, "RPBE": 1.19, "range": "0.15 eV, 14% of their mean size (0.04 eV without RPBE)", "signs": "agree"}, "rates": {"about": "By transition-state theory, at kT/h over the highest in free energy of the top and the two sides, with no tunnelling, diffusion or count of equivalent paths. Where two fragments meet, a constant is per site, and is to be multiplied by both coverages. The adsorbate's atoms vibrate harmonically on a rigid slab, with imaginary modes and those under 50 cm⁻¹ raised to that, which understates the entropy of what is loosely bound. They leave out the layer's own vibrations and the entropy of its arrangements.", "°C": [200, 300, 400], "forward": {"rev-vdW-DF2_zero_point_change_to_the_top_eV": -0.03, "rev-vdW-DF2_prefactor_over_the_top_at_300_°C_per_s": "5.8e+12", "log10_rate_constant_per_s": {"rev-vdW-DF2": [10.9, 11.3, 11.5], "r²SCAN+rVV10": [10.1, 10.6, 10.9], "optB88-vdW": [11.3, 11.6, 11.8], "RPBE": [10.4, 10.9, 11.2], "range": [1.2, 1.0, 0.9], "range_without_RPBE": [1.2, 1.0, 0.9]}}, "backward": {"rev-vdW-DF2_zero_point_change_to_the_top_eV": 0.01, "rev-vdW-DF2_prefactor_over_the_top_at_300_°C_per_s": "5.4e+12", "log10_rate_constant_per_s": {"rev-vdW-DF2": [0.1, 2.3, 3.9], "r²SCAN+rVV10": [-1.2, 1.2, 2.9], "optB88-vdW": [0.4, 2.6, 4.1], "RPBE": [1.2, 3.2, 4.6], "range": [2.4, 2.0, 1.7], "range_without_RPBE": [1.6, 1.4, 1.2]}}, "from_the_gas": {"about": "Of an ideal gas that is trapped at every collision, and then either leaves or takes this step, on 15 sites a nm². It assumes a free way to where the path begins, which may be a ready hole in the layer, so the real chance may be orders of magnitude lower.", "collisions_per_site_and_s_at_10_Pa": [12000.0, 11000.0, 10000.0], "log10_chance_per_collision_if_the_way_in_is_free": {"rev-vdW-DF2": [-1.5, -2.1, -2.4], "r²SCAN+rVV10": [-0.1, -0.4, -0.9], "optB88-vdW": [-1.4, -2.0, -2.4], "RPBE": [-15.7, -13.8, -12.4], "range": [15.6, 13.4, 11.5], "range_without_RPBE": [1.4, 1.7, 1.5]}}}, "in_rev-vdW-DF2": {"apart": {"HCOOH*": "O to 3 Mo; C to 3 Mo; O to 1 Mo", "CHOH*": "C to 3 Mo; O to 2 Mo", "O*": "O to 3 Mo"}, "along_the_path": {"before": {"eV_against_the_top_on_the_structures_mesh": -0.22, "parting_O1–C2_Å": 1.42, "bonded": "O to 3 Mo; C to 3 Mo; O to 1 Mo"}, "top": {"eV_against_the_top_on_the_structures_mesh": 0.0, "parting_O1–C2_Å": 1.81, "bonded": "O to 3 Mo; C to 2 Mo; O to 1 Mo"}, "after": {"eV_against_the_top_on_the_structures_mesh": -0.46, "parting_O1–C2_Å": 2.46, "bonded": "O to 3 Mo; C to 2 Mo; O to 1 Mo"}}, "at_the_top": {"bonds_to_the_slab_Å": {"O1–Mo(s)": [2.05, 2.13, 2.13], "C2–Mo(s)": [2.23, 2.67], "O4–Mo(s)": [2.24]}, "own_bonds_Å": {"C2–H3": 1.1, "C2–O4": 1.38, "O4–H5": 1.0}, "bader_charge_e": -1.19, "bader_charges_e": {"O1": -1.03, "C2": 0.35, "H3": 0.07, "O4": -1.15, "H5": 0.57}, "work_function_eV": {"the_layer_alone": 4.39, "with_it": 4.41}, "wavenumbers_cm-1": "437i 184 255 319 322 363 372 519 555 997 1030 1153 1266 2944 3123", "to_the_nearest_spectators_Å": ["H5–I(l) 2.53", "H3–I(l) 2.77", "O4–I(l) 3.29"], "structure_Å": "O1 0.00 0.00 0.49; C2 1.08 1.42 0.82; H3 0.49 1.69 1.70; O4 2.25 0.77 1.16; H5 2.11 -0.06 1.70; Mo(s) 0.21 0.57 -1.56; Mo(s) -1.96 -0.17 -0.09; Mo(s) 0.35 -2.03 -0.08; Mo(s) 1.22 2.95 -0.79; Mo(s) 3.19 1.07 -0.85; I(l) 1.38 -2.36 2.48; I(l) -1.76 3.24 1.26; I(l) 4.72 2.50 2.48"}}, "notes": ["In RPBE the reactant lies above the free molecule at this structure, so barriers and rates from that state mean little there."], "doubts": ["The barrier to getting through the layer from the gas has no estimate here, and may be what limits this step."], "run_times": ["a search for a fragment's layers with the learned potential PET-MAD (78 atoms): 1,413 s on 16 vCPUs (AMD EPYC).", "anneals by molecular dynamics, and relaxations with a learned potential, and not DFT (72 atoms): 88 s on one shared H100.", "relaxations with a learned potential, and not DFT (72 atoms): 1 s on one shared H100.", "rev-vdW-DF2 relaxation of a slab in our DFT code, 5 runs (72 atoms): 96 to 115 s each on 16 vCPUs (AMD EPYC, Intel Xeon).", "rev-vdW-DF2 single point on a slab in our DFT code, with a search for lower electronic states, 3 runs (72 to 77 atoms): 29 to 767 s each on 16 vCPUs (AMD EPYC, Intel Xeon).", "a search for a fragment's poses with the learned potential PET-MAD (71 atoms): 361 s on 16 vCPUs (Intel Xeon).", "a search for a step's saddles with the learned potential PET-MAD, 2 runs (71 to 77 atoms): 592 to 715 s each on 16 vCPUs (AMD EPYC, Intel Xeon).", "a search for a fragment's poses among spectators with the learned potential PET-MAD (77 atoms): 378 s on 16 vCPUs (AMD EPYC).", "rev-vdW-DF2 search for a saddle and its ends in our DFT code, with the learned potential PET-MAD choosing the steps (77 atoms): 1,400 s on 16 vCPUs (Intel Xeon).", "r²SCAN+rVV10 single point on a slab in our DFT code, with a search for lower electronic states, 2 runs (72 to 77 atoms): 218 to 238 s each on 16 vCPUs (AMD EPYC, Intel Xeon).", "optB88-vdW single point on a slab in our DFT code, with a search for lower electronic states, 2 runs (72 to 77 atoms): 90 to 95 s each on 16 vCPUs (AMD EPYC).", "RPBE single point on a slab in our DFT code, with a search for lower electronic states, 2 runs (72 to 77 atoms): 50 to 70 s each on 16 vCPUs (AMD EPYC, Intel Xeon).", "rev-vdW-DF2 force constants of an adsorbate by finite differences in our DFT code (77 atoms): 640 s on 16 vCPUs (Intel Xeon)."]}